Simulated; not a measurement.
{"formula": "HfSiO4", "space_group": "I4_1/amd", "property": "point defect", "of": {"defect": "B on O's site"}, "method": {"name": "HSE06 supercell at one k-point, with the atoms relaxed from where r²SCAN left them after a search in PBEsol, and corrected for its size, with r²SCAN's changes of energy in a larger supercell of 252 atoms", "program": "VASP 6.6.1, with our DFT code for the band gap and the permittivities, and pydefect 0.10.1 for the correction", "known_error": "This sort of defect wasn't checked systematically, but donors' levels deeper than 0.1 eV were 0.3 eV from measured ones on average, and anion vacancies' 0.5 eV; those tests had no larger supercell and no relaxation in the hybrid. This method failed a later check on impurities of many sorts, though it would have passed without the cases in Ge. It missed 11 of 52 measured levels, and we allowed at most a fifth. With each missed one put at a band edge, it was off by 17% of the gap on average, and a guess of mid-gap by 24%. That leaves out 54 more, which it hadn't settled or hadn't been run for. Of the 33 in hosts other than Ge it missed 2, and was off by 9%, against that guess's 24%."}, "notes": ["The remaining notes are on the crystal's structure and ground state.", "The gap in r²SCAN is typically 20 to 30% too narrow, by our tests."], "caution": "Some of these results are doubtful; see the notes after them.", "values": {"host_band_gap_eV": 7.23, "stable_charges": [3, 1, -1, -2, -3], "further_charges_may_be_stable": true, "transition_levels": [{"charges": "+3/+1", "above_valence_band_eV": 3.82, "below_conduction_band_eV": 3.41}, {"charges": "+1/-1", "above_valence_band_eV": 4.61, "below_conduction_band_eV": 2.62}, {"charges": "-1/-2", "above_valence_band_eV": 5.53, "below_conduction_band_eV": 1.71}, {"charges": "-2/-3", "above_valence_band_eV": 6.1, "below_conduction_band_eV": 1.13}]}, "structure": {"origin_choice": 2, "cell": {"a": 6.582, "c": 5.971}, "sites": [["Hf", "4a", 0, 0.75, 0.125], ["Si", "4b", 0, 0.25, 0.375], ["O", "16h", 0, 0.0654, 0.1949]], "relaxed_in": "r²SCAN", "starting_structure": "a measured one from the Crystallography Open Database"}, "ground_state": {"method": "r²SCAN", "program": "our DFT code", "energy_above_hull_meV_per_atom": 0, "magnetic_order": "none"}, "notes_on_the_results": {"notes": ["Charges from +3 to −3 were calculated, in a supercell of 96 atoms whose images lie 11.1 Å apart. There, at one mean-value k-point, away from Γ, VASP relaxed 36 defect structures with PBEsol, and then, with r²SCAN, the best at each charge that the defect held. A relaxation stops, often at its first step in the second functional, once it is predicted to gain under 4 meV more in the first or 8 meV in the second, and that gain is counted. One that runs out of steps may have up to 50 meV left. The size correction (after Kumagai and Oba) uses a static permittivity of 11.6.", "VASP then relaxed the perfect cell and seven of the defect's structures in HSE06, on the same lattice. The perfect cell's atoms moved by up to 0.01 Å, which gained 0.01 eV, and the defect's structures were given the same moves beforehand. The valence-band top is the perfect cell's highest level, moved by r²SCAN's step from its k-point to the true top. The gap of 7.23 eV is HSE06's by our DFT code on r²SCAN's structure, less the 0.01 eV by which relaxing narrowed it at the cell's k-point. These values leave out spin–orbit coupling, which hardly changes the ground state's gap.", "With r²SCAN, VASP also relaxed the states that are stable or nearly so in a larger supercell, of 252 atoms whose images lie 14.5 Å apart, and corrected them likewise. That changed their energies by +0.15 eV at +3, +0.07 eV at +2, −0.02 eV at +1, −0.04 eV at 0, −0.02 eV at −1, +0.03 eV at −2 and +0.04 eV at −3. HSE06 wasn't run in that cell, and its energies at those charges are given the same changes.", "As the Fermi level rises through the gap, the defect's charge goes from +3 to +1, then −1, then −2, then −3. (+3/+1) lies 3.82 eV above the valence-band top and 3.41 eV below the conduction-band bottom. It takes more than one electron at once (negative U), and there the charge +2 lies 0.54 eV higher. (+1/−1) lies 4.61 eV above the valence-band top and 2.62 eV below the conduction-band bottom. It takes more than one electron at once, but there the charge 0 lies 0.02 eV higher, so near that a negative U isn't shown. (−1/−2) lies 5.53 eV above the valence-band top and 1.71 eV below the conduction-band bottom. (−2/−3) lies 6.10 eV above the valence-band top and 1.13 eV below the conduction-band bottom.", "Counting from the valence-band top, the study from r²SCAN's energies, in HSE06's gap of 7.24 eV on r²SCAN's structure, has (+3/+1) at 3.78 eV; (+1/0) at 4.39 eV; (0/−1) at 4.52 eV; (−1/−2) at 5.49 eV; (−2/−3) at 6.08 eV.", "At a charge of −3, it has 1 Si at 1.77 Å and 2 Hf at 2.08 to 2.15 Å, where O had 1 Si at 1.62 Å and 2 Hf at 2.12 to 2.26 Å, and lies 0.4 Å off the site. At a charge of −2, with one unpaired electron and 51% of the atoms' spin on one B, it has 1 Si at 1.80 Å and 2 Hf at 2.12 to 2.27 Å, where O had 1 Si at 1.62 Å and 2 Hf at 2.12 to 2.26 Å. At a charge of −1, with two unpaired electrons and 71% of the atoms' spin on one B and one Hf, it has 1 Si at 1.83 Å and 2 Hf at 2.18 to 2.38 Å, where O had 1 Si at 1.62 Å and 2 Hf at 2.12 to 2.26 Å. At a charge of +1, it has 2 O at 1.66 Å, 1 Si at 1.93 Å and 1 Hf at 2.18 Å, where O had 1 Si at 1.62 Å and 2 Hf at 2.12 to 2.26 Å (of which 1 Hf is now 3.29 Å away), and lies 1.0 Å off the site. At a charge of +3, it has 3 O at 1.48 Å, where O had 1 Si at 1.62 Å and 2 Hf at 2.12 to 2.26 Å (of which 2 Hf are now 2.95 to 3.80 Å away and 1 Si is now 2.03 Å away), and lies 1.8 Å off the site.", "The defect's own relaxation in HSE06 gained 0.01 eV at +3, 0.01 eV at +2, 0.01 eV at +1, 0.01 eV at 0, 0.01 eV at −1, 0.02 eV at −2 and 0.02 eV at −3.", "The following capture's numbers are only for information, and aren't settled, since one of its two states isn't counted as stable. At a charge of −1 the defect can capture a hole from the valence-band top, which frees 4.60 eV. The atoms then move, by 1.9 amu^½ Å in mass-weighted distance, and give 0.97 eV to phonons, so the emission peaks at 3.63 eV. Of that relaxation, 0.36 eV is the correction for the cell's size, mostly for the ions' polarisation beyond it. The motion and its forces are only those within the cell. By the forces that set off that motion, the phonons' mean energy is 73 meV, and so the Huang–Rhys factor is 13. That makes the band 0.63 eV wide at half its height in the cold, and 0.66 eV at 300 K. The two states' parabolas cross 3.4 eV up, which is the classical barrier to capture without light. Any error in HSE06's gap passes into these energies. This capture is at the level (0/−1), 4.60 eV above the valence-band top and 2.64 eV below the conduction-band bottom. That isn't among the levels above, since the state at a charge of 0 misses being stable by 0.02 eV where it comes nearest. In that state, with one unpaired electron and 76% of the atoms' spin on one B and one Hf, it has 1 Si at 1.89 Å and 2 Hf at 2.23 to 2.55 Å, where O had 1 Si at 1.62 Å and 2 Hf at 2.12 to 2.26 Å.", "No charge more positive than +3 was calculated, though it may reach one, so a level may be missing. Each charge's spin was chosen at a k-point that splits degenerate levels, and in PBEsol unless another came close there, so a higher one may be the true one. Only the nearest neighbours are listed, so longer bonds may be left out.", "HSE06 often makes so wide a gap too narrow, by a few tenths of an eV or, in the widest, by over 2 eV, so levels may lie further from one edge or both than is given, and one just inside the true gap may be missed.", "The functionals r²SCAN, HSE06 and DD-RSH-CAM agree that this defect can turn positive (a donor level) or negative (an acceptor level), but not on its charges: in r²SCAN and DD-RSH-CAM it is stable at a charge of +3, +1, 0, −1, −2 and −3; in HSE06 at +3, +1, −1, −2 and −3. A level counts here however deep it is, and needn't dope the crystal. Further charges may be stable in each. Of the levels that can be compared, (+3/+1) differs most: r²SCAN, HSE06 and DD-RSH-CAM put it 52%, 53% and 55% of the way up their gaps, and differ by 3% of the gap. These results aren't independent: each hybrid starts from r²SCAN's structures and spins and tries no other charge, and r²SCAN takes HSE06's band edges."]}, "run_times": {"this_property": ["Our DFT code, r²SCAN single point (12 atoms, 4×4×4 k-mesh): 4 s on 4 vCPUs (AMD EPYC 9R45).", "Our DFT code, HSE06 single point with band energies (12 atoms, 45 k-points, bands at 6 k-points): 41 s on 16 vCPUs (AMD EPYC).", "Our DFT code, r²SCAN single point with band energies (12 atoms, 192 k-points, bands at 4 k-points): 10 s on 4 vCPUs (AMD EPYC).", "Our DFT code, r²SCAN DFPT Γ-point phonons, permittivity and Born charges with their ground state (12 atoms, 4×4×4 k-mesh, further k-points of its own for the field's response): 31 s on 4 vCPUs (AMD EPYC 9R45).", "pydefect, finite-size charge corrections, 52 runs: 1 to 4 s each on 4 vCPUs, summing to 2.0 min.", "Its runs, timed or not, include those on the perfect crystal, and the semilocal search for the defect's structures."]}}